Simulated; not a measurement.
{"fragment": "H", "formula": "H", "covered_by": "H*, 20 in the cell, or 12.7 a nm²", "face": "IrSi(011)", "about": "Part of a network of reactions for the thermal atomic layer deposition of IrSi on itself. The slab was cut from the crystal at rev-vdW-DF2's lattice (a = 5.556, b = 3.295, c = 6.265 Å), and is 7.4 Å thick, with its lowest 50% of atoms held and Si outermost. In rev-vdW-DF2 it had the lowest surface energy, by only 1 to 3%, of 38 endings of 9 low-index faces that aren't polar, each in its smallest cell, at chemical potentials midway between those of the film's equilibria with its two neighbouring solids. In rev-vdW-DF2's tests of this slab with Cl, CO and an adatom, a finer k-mesh than the energies' moved an energy of adsorption by up to 0.03 eV (1.6%), and more held layers by 0.07 eV (4.1%), where the percentages are of those energies' mean size.", "method": "Plane-wave PAW DFT in our DFT code. rev-vdW-DF2 made the structures and vibrations, from starts that learned potentials proposed, and r²SCAN+rVV10, optB88-vdW and RPBE are single points on those structures. optB88-vdW is close kin to rev-vdW-DF2, so their agreement shows little. RPBE has no dispersion, so it binds large fragments too weakly, to the slab and to each other. A star marks what is adsorbed. Energies are electronic, with no zero-point energy unless they say so. PET-MAD ran with D3 dispersion. The slab is Ir48Si48, with its lowest 48 atoms held, in a cell of 1.57 nm² by 22.5 Å, with a dipole correction. Its k-mesh is 2×2 shifted for structures and 2×2 shifted for energies, which are extrapolated from a Gaussian smearing of 0.2 eV. Each energy had a search for lower electronic states. rev-vdW-DF2's also tested for a magnet, and the other methods have spin only where it found one. In a bond or a structure the slab's atoms are marked (s) and the layer's (l), and z is from the slab's highest atom under the layer alone. Atoms count as bonded within 1.22 times the sum of their covalent radii plus 0.1 Å, and hollows of different stacking aren't told apart. Wavenumbers are with the slab held still, so by the reduced mass the stretch of a bond to one of its atoms is too low, by up to about half where that atom is much the lighter. The layer is held still too, so the stretch of a heavy atom's bond to one of its light atoms can be several times too low. The layer's copies are spectators, and whatever the equation names is added to them. Every structure has that same count, which stay whole on the slab but are arranged anew, and its energy is taken against the layer alone, as its own search arranged it, which needn't be the lowest way. What is added can squeeze the spectators into the rest of a small cell, which can cost more than on a wide face at this coverage. Only a metal atom that is added, bare or in a complex, may bond to spectators, and not if one of its ligands is their like. Any other bond to one counts as another species, and so as another step. Whether such a layer would form, or last at a process's temperature, isn't tested here.", "the_layer_alone_in_rev-vdW-DF2": {"copies_by_their_bonds": {"H to 1 Ir": 12, "H to 1 Si": 8}}, "known_errors": ["Against 9 binding energies of H, O and small molecules on Ru, Rh and Ir, derived from measurements, the mean absolute error was 0.33 eV (29% of the mean size) in rev-vdW-DF2, 0.49 (43%) in r²SCAN+rVV10, 0.33 (29%) in optB88-vdW and 0.29 (25%) in RPBE. In rev-vdW-DF2, all of them were too strong. RPBE's error is mostly that of NH₃ and two alkanes, which it binds too weakly or not at all. In rev-vdW-DF2, 7 differences between them of over 0.2 eV (0.61 on average) were 25% off, and 100% had the right sign. So rev-vdW-DF2 missed our pass mark (0.2 eV and 25%, with differences under 50% off and 85% right in sign). Trends between faces are barely tested. No measured case had a halogen, a precursor or a large ligand, or was on Mo or a compound.", "That check is of clean faces. Among spectators only two values were checked, water's binding among O on Ru and CO's barrier to burning among O on Rh (with 0.44 of a layer, against the measured 0.5), and the mean absolute error was 0.18 eV (20% of the mean size) in rev-vdW-DF2, 0.33 (37%) in r²SCAN+rVV10, 0.18 (21%) in optB88-vdW and 0.27 (30%) in RPBE. These are too few for a pass.", "A lower arrangement may exist. A fragment that is no step's reactant has seldom had such a start.", "Of 161 random states and tops on covered faces, a search twice as long from another seed found one lower by over 0.1 eV for 29 (18%), by 1.12 eV at most, and only a higher one for 25. It found one for 1 of the 2 that had none.", "In 14 random cases with no spin in the narrower cells, VASP's r²SCAN+rVV10 gave the saddles' heights over their two ends within 0.008 eV of this program's on average (1.0% of their mean size), and 0.04 eV at worst."], "search": "The learned potential PET-MAD relaxed 64 starts, and then 32 changes to the lowest. Some were set aside, as a spectator rose out of contact with the slab (8 starts). Another learned potential relaxed the lowest again. DFT relaxed 5 of the proposed structures.", "reaction": "0.5 H2(g) → H*", "its_energy_eV": {"covered": {"rev-vdW-DF2": -0.26, "r²SCAN+rVV10": -0.36, "optB88-vdW": -0.19, "RPBE": -0.11, "range": "0.25 eV, 109% of their mean size (0.17 eV without RPBE)", "signs": "agree"}, "clean": {"rev-vdW-DF2": -0.36, "r²SCAN+rVV10": -0.53, "optB88-vdW": -0.29, "RPBE": -0.23}}, "rise_from_the_clean_face_eV": {"rev-vdW-DF2": 0.1, "r²SCAN+rVV10": 0.17, "optB88-vdW": 0.1, "RPBE": 0.12, "range": "0.07 eV, 57% of their mean size (0.07 eV without RPBE)", "signs": "agree"}, "in_rev-vdW-DF2": {"bonded": "H to 1 Ir", "bonded_on_the_clean_face": "H to 1 Ir", "bonds_to_the_slab_Å": {"H1–Ir(s)": [1.6]}, "bader_charge_e": -0.07, "work_function_eV": {"the_layer_alone": 5.0, "with_it": 4.98}, "wavenumbers_cm-1": "537 580 2114", "to_the_nearest_spectators_Å": ["H1–H(l) 2.58", "H1–H(l) 2.71", "H1–H(l) 3.34"], "structure_Å": "H1 0.00 0.00 0.48; Ir(s) 0.25 -0.21 -1.09; H(l) -0.17 -2.38 1.45; H(l) 2.54 0.03 1.44; H(l) 2.53 -2.17 0.64"}, "run_times": ["a search for a fragment's layers with the learned potential PET-MAD (133 atoms): 2,887 s on 16 vCPUs (AMD EPYC).", "anneals by molecular dynamics, and relaxations with a learned potential, and not DFT (116 atoms): 111 s on one shared H100.", "relaxations with a learned potential, and not DFT, 2 runs (116 to 117 atoms): 1 s each on one shared H100.", "rev-vdW-DF2 relaxation of a slab in our DFT code, 9 runs (116 to 117 atoms): 85 to 166 s each on 16 vCPUs (AMD EPYC, Intel Xeon).", "rev-vdW-DF2 single point on a slab in our DFT code, with a search for lower electronic states, 4 runs (116 to 117 atoms): 41 to 640 s each on 16 vCPUs (AMD EPYC, Intel Xeon).", "a search for a fragment's poses with the learned potential PET-MAD (97 atoms): 49 s on 16 vCPUs (AMD EPYC).", "a search for a fragment's poses among spectators with the learned potential PET-MAD (117 atoms): 219 s on 16 vCPUs (AMD EPYC).", "r²SCAN+rVV10 single point on a slab in our DFT code, with a search for lower electronic states, 2 runs (116 to 117 atoms): 176 to 183 s each on 16 vCPUs (AMD EPYC, Intel Xeon).", "optB88-vdW single point on a slab in our DFT code, with a search for lower electronic states, 2 runs (116 to 117 atoms): 61 to 87 s each on 16 vCPUs (AMD EPYC, Intel Xeon).", "RPBE single point on a slab in our DFT code, with a search for lower electronic states, 2 runs (116 to 117 atoms): 36 to 100 s each on 16 vCPUs (AMD EPYC, Intel Xeon).", "rev-vdW-DF2 force constants of an adsorbate by finite differences in our DFT code (117 atoms): 98 s on 16 vCPUs (AMD EPYC)."]}